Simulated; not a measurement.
{"property": "binding of a point defect to a dislocation", "host": "Si", "host_structure": "diamond-cubic", "dislocation": "perfect 60° dislocation", "burgers_vector": "1/2⟨110⟩, 3.85 Å long", "line": "⟨110⟩", "glide_plane": "{111}", "form": "glide set, with a 5/7 ring and its core atoms paired along the line (rings as seen along the line)", "defect": "N in place of Si", "series": ["Substitutes for Si, and its vacancy, at the perfect 60° dislocation (glide set) in Si, by defect", "N in place of Si at the dislocations of Si, by dislocation", "Substitutional N at the perfect 60° dislocation (glide set) in diamond-cubic elements, by host"], "definition": "The defect's energy in the perfect crystal less that at its best place found at the core, each over the same cell without it, so that a positive value means attraction. The defect is defined by the atoms added and removed, and may take any shape. The main value has the Fermi level at the middle of each method's own gap, and on each side the charge that HSE06 makes stable there, among those found. The cores' own bands keep their filling.", "cell": "A periodic cell of 576 atoms, 15.4 Å long along the line, has two straight dislocations of opposite sign. Each lies 18 Å from the nearest other, and the cell was strained to cancel its mean stress, except along the line. They were begun undissociated, and the cell is too small for widely split partials. One dislocation takes the defect.", "method": "Plane-wave PAW DFT in our DFT code, at 0 K, with no vibrations or spin–orbit coupling. Every run has a cutoff of 330 eV (the middle of its fade, and below the program's default for many elements) and Gaussian smearing of 0.01 eV. r²SCAN relaxed the structures, at its own lattice. The values in HSE06 and a dielectric-dependent r²SCAN hybrid (8.5% exact exchange, which is 1/ε∞ in r²SCAN) are single points on those. Each supercell's energy follows our DFT code's search for lower electronic states, magnetic ones included. The reference is a perfect supercell of 576 atoms with the same length along the line. Forces are under 0.02 eV/Å, at the k-point (¼, ¼, ¼). Charged cells have Kumagai and Oba's correction, with r²SCAN's static permittivity (a mean of 11.7), and the two cells are aligned by the potential at the atoms farthest from the cores. A charge counts only where our own test finds its carriers bound to the defect, and not spread through the cell or along a core. A carrier that only a hybrid's own relaxation would trap is missed.", "search": "At the core the learned potential PET-MAD made 79 relaxations, from unlike sites and from random leaps. At each charge of the main search another learned potential relaxed 59 starts. DFT relaxed 9 structures: the lowest of those and some sites picked for their strain or bonding, and at other charges its own lowest. The perfect crystal was searched likewise, with 12 in DFT.", "known_errors": "This kind of calculation missed its small check against measurements. In Si, r²SCAN binds neutral O 44% and neutral B 90% more strongly than measured, and neutral Au 53% more weakly, though measurements average over sites. A weaker check of sites, mostly against images of nitride alloys, passed with 9 of 10: in eight cases in GaN, AlN and diamond (four from one experiment) r²SCAN puts the solute on the observed side of the core, as its size alone would, and in GaN it picks the dislocation that gathers more Al, but not the one that gathers more Mg. Binding energies in other hosts, and the charge levels, are unchecked. In 15 repeats, a cell with 1.8 times the atoms changed r²SCAN's binding by 0.025 eV (3%) on average, and by up to 0.08 eV (20%) for a charged dopant in GaAs. In 5, a longer line changed it by 0.016 eV (1%) on average. In 29 random cases, two searches from different seeds, one twice as wide and neither with exchanges of atoms, gave main values within 0.05 eV in 25. For a vacancy and an interstitial in SiC they differed by 0.6 and 0.7 eV (19 and 66%). In 6 cases the energy at some charge differed by over 0.1 eV, so the other charges and the levels are less sure. On 67 bindings in 14 semiconductors, r²SCAN in VASP differed by 0.024 eV (2%) on average, and at most by 0.18 eV (43%), for Cu in InP. That leaves out five in which VASP ended in another spin state, and those in which it gave no value. In 58 tests of r²SCAN, PBEsol and RPBE on small cells, these settings gave forces within 0.5% of those at 600 eV with the default cores.", "doubts": ["Some of these results are doubtful; see the notes after them."], "charge": {"at_the_core": 0, "in_the_perfect_crystal": 0}, "binding_energy_eV": {"r²SCAN": 2.13, "HSE06": 2.18, "dielectric-dependent r²SCAN hybrid": 2.2}, "agreement": "All find attraction. They span 0.07 eV, or 3% of their mean size.", "by_charge": {"+1": {"r²SCAN at the core": "3 Si at 1.78–1.79 Å, 0.0 μB", "r²SCAN in the perfect crystal": "4 Si at 2.02–2.03 Å, 0.0 μB", "binding_eV": {"r²SCAN": 2.02, "HSE06": 2.02}}, "0": {"r²SCAN at the core": "3 Si at 1.77–1.78 Å, 1.0 μB", "r²SCAN in the perfect crystal": "3 Si at 1.84 Å, 1.0 μB", "binding_eV": {"r²SCAN": 2.13, "HSE06": 2.18}}, "−1": {"r²SCAN at the core": "not calculated", "r²SCAN in the perfect crystal": "3 Si at 1.82–1.83 Å, 0.0 μB"}, "−3": {"r²SCAN at the core": "not calculated", "r²SCAN in the perfect crystal": "leaves electrons in a band"}}, "charge_levels": {"about": "Transitions between the charges that count, in eV above the perfect crystal's valence edge, so with no shallow, hydrogen-like ones. HSE06 has only the charges that r²SCAN makes stable, or nearly so, in or near its gap, at the core or in the crystal. The core's are given only within the window in which the clean core stays neutral, as judged by the clean array's bands and by opening a bond to trap two carriers.", "r²SCAN": {"crystal's_gap": 0.77, "in_the_perfect_crystal": {"+1/0": 0.14, "0/−1": 0.68}, "window": [0.21, 0.34], "at_the_core": "none found", "binding_eV_with_the_Fermi_level_at_the_window's_ends": [2.13, 2.13]}, "HSE06": {"crystal's_gap": 1.15, "in_the_perfect_crystal": {"+1/0": 0.45, "0/−1": 0.94}, "window": [0.23, 0.73], "at_the_core": {"+1/0": 0.29}, "binding_eV_with_the_Fermi_level_at_the_window's_ends": [2.02, 2.18]}}, "by_place": {"about": "r²SCAN's binding at each unlike place that it relaxed, with the charge +1 there and in the perfect crystal. It leaves out 1 where the defect didn't hold that charge or the other dislocation changed, which may be lower.", "columns": ["x from the core's middle (Å)", "y", "the clean site's volume (% over the crystal's)", "nearest atoms", "binding (eV)"], "rows": [[0.9, 3.7, -8.1, "3 Si at 1.78–1.79 Å", 2.02], [-0.9, 2.8, -7.7, "4 Si at 1.92–2.02 Å", 1.88], [0.9, 3.6, -6.8, "3 Si at 1.78–1.79 Å", 1.87], [-2.0, 3.5, -9.1, "4 Si at 1.93–1.99 Å", 1.81], [-0.6, 0.7, 2.6, "3 Si at 1.80–1.82 Å", 1.78], [-9.8, 8.7, 0.2, "4 Si at 2.01–2.04 Å", 0.04, "between the dislocations"]]}, "structures_in_r²SCAN": {"about": "Of the main states. Atoms are given in Å from the guest, with z along the line, and at the core y normal to {111}. The crystal's nearest neighbours are 2.36 Å apart. A Löwdin charge depends on its basis, and suits only a comparison of the two places.", "clean_core": {"period_ang": 7.7, "in_7.70_ang_of_line": {"rings_of_3_4_5_or_7_atoms": {"5": 5, "7": 6}, "atoms_without_their_four_usual_neighbours": {}}, "shortest_and_longest_bonds_ang": {"Si–Si": [2.28, 2.54]}, "least_and_greatest_bond_angle_deg": [91, 138]}, "at_the_core": {"ang_from_the_core's_middle": 3.8, "side": "the extra half-plane's (compressed)", "clean_site's_Voronoi_volume_percent_over_the_crystal's": -8.1, "clean_site's_neighbours": {"Si": 4}, "electron's_potential_energy_at_the_clean_site_over_the_far_atoms'_eV": 0.37, "nearest_atoms": "3 Si at 1.77–1.78 Å", "ang_off_its_site": 0.69, "host_atoms_that_moved_over_0.3_bonds": 0, "Lowdin_charge_e": -0.9, "moment_added_to_the_cell_muB": 1.0, "guest's_Hirshfeld_moment_muB": 0.04, "atoms": ["N 0.00 0.00 0.00", "Si 1.04 -0.91 1.11", "Si 0.20 1.74 -0.31", "Si -1.63 -0.73 -0.07", "Si -0.82 2.77 1.55", "Si 0.27 -0.28 3.29", "Si 1.41 -1.27 -2.75", "Si -1.43 -3.03 -0.35", "Si 0.67 -3.23 0.70", "Si -2.85 -0.35 1.90", "Si -2.81 -0.14 -1.98", "Si 3.32 -0.41 1.11", "Si -0.77 2.62 -2.26", "Si 2.40 2.55 -0.58", "Si 0.27 2.01 3.43", "Si -2.98 1.98 1.81", "Si 3.55 1.89 1.31"]}, "in_the_perfect_crystal": {"nearest_atoms": "3 Si at 1.84 Å", "ang_off_its_site": 0.58, "host_atoms_that_moved_over_0.3_bonds": 0, "Lowdin_charge_e": -0.86, "moment_added_to_the_cell_muB": 1.0, "guest's_Hirshfeld_moment_muB": 0.07, "relaxation_volume_from_the_cell's_pressure_ang3": -18.7, "atoms": ["N 0.00 0.00 0.00", "Si 1.11 -0.78 -1.25", "Si -1.64 -0.78 0.33", "Si 0.19 1.80 0.33", "Si 1.47 -1.04 2.55", "Si 0.24 -0.17 -3.36", "Si -0.85 2.92 -1.48", "Si -3.04 -0.17 -1.48", "Si -0.80 2.80 2.30", "Si -2.91 -0.18 2.30", "Si -1.84 -3.20 0.45", "Si 2.40 2.80 0.45", "Si 1.32 -3.20 -1.36", "Si 3.46 -0.18 -1.36", "Si -3.08 2.18 -1.50", "Si 0.25 2.18 -3.42", "Si -1.97 -0.96 -3.42"]}}, "notes_on_the_results": {"doubts": ["In r²SCAN the clean cell would itself take up charge at that Fermi level, so the neutral line isn't the true reference there."]}, "run_times": ["r²SCAN relaxation of the host alone in the dipole's cell, with a search for lower electronic states, in our DFT code (576 atoms): 521 s on 32 vCPUs (Intel Xeon).", "a search of a defect's sites and shapes, with the learned potential PET-MAD, 2 runs (576 atoms): 262 to 386 s each on 16 vCPUs (AMD EPYC).", "r²SCAN relaxation of the defect in the dipole's cell, with a search for lower electronic states, in our DFT code, 9 runs (576 atoms): 28 to 111 s each on one H100.", "relaxations with a learned potential, and not DFT, 7 runs (576 atoms): 3 to 16 s each on one shared H100.", "r²SCAN relaxation of the host after the guest has left, in the dipole's cell, with a search for lower electronic states, in our DFT code, 2 runs (576 atoms): 28 to 36 s each on one H100.", "HSE06 single point of the defect in the dipole's cell, with a search for lower electronic states, in our DFT code, 2 runs (576 atoms): 50 s each on one H100.", "HSE06 single point of the host alone in the dipole's cell, with a search for lower electronic states, in our DFT code (576 atoms): 46 s on one H200.", "r²SCAN relaxation of carriers that the clean core traps, in the dipole's cell, with a search for lower electronic states, in our DFT code, 2 runs (576 atoms): 480 to 506 s each on 32 vCPUs (AMD EPYC).", "dielectric-dependent r²SCAN hybrid single point of the defect in the dipole's cell, with a search for lower electronic states, in our DFT code (576 atoms): 64 s on one H100.", "dielectric-dependent r²SCAN hybrid single point of the host alone in the dipole's cell, with a search for lower electronic states, in our DFT code (576 atoms): 60 s on one H200.", "r²SCAN relaxation of the host alone in the perfect supercell, with a search for lower electronic states, in our DFT code (576 atoms): 321 s on 32 vCPUs (AMD EPYC).", "r²SCAN relaxation of the defect in the perfect supercell, with a search for lower electronic states, in our DFT code, 12 runs (576 atoms): 27 to 77 s each on one H100.", "HSE06 single point of the defect in the perfect supercell, with a search for lower electronic states, in our DFT code, 3 runs (576 atoms): 46 to 64 s each on one H100.", "HSE06 single point of the host alone in the perfect supercell, with a search for lower electronic states, in our DFT code (576 atoms): 47 s on one H100.", "dielectric-dependent r²SCAN hybrid single point of the defect in the perfect supercell, with a search for lower electronic states, in our DFT code (576 atoms): 62 s on one H100.", "dielectric-dependent r²SCAN hybrid single point of the host alone in the perfect supercell, with a search for lower electronic states, in our DFT code (576 atoms): 56 s on one H200."]}